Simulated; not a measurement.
{"formula": "CoPt3", "space_group": "Pm-3m", "property": "relaxed structure and ground state", "method": {"name": "rev-vdW-DF2", "program": "VASP 6.6.1", "in_general": "The crystal is relaxed with density functional theory in VASP, a plane-wave PAW code, using rev-vdW-DF2, a nonlocal van der Waals functional, with spin. DFT starts from a learned potential's guess (PET-MAD or PET-OMat) where that lies near the starting structure, and from the starting structure too where the guess goes far. A few collinear magnetic orders are tried wherever a moment survives, and the relaxation keeps the starting symmetry unless such an order lowers it. All this is at 0 K, for perfectly ordered crystals, without zero-point energy, spin–orbit coupling or a Hubbard U. VASP gives the energies, forces and stresses, and our own optimiser moves the atoms and the cell, with the stress corrected for the finite cutoff.", "caveats": ["This functional's exchange is a GGA's, which makes a magnetic insulator's gap far too narrow, or closes it. In our test rev-vdW-DF2 gave NiCl₂ 1.0 eV, where HSE06 gave 4.2."]}, "notes": ["This functional's exchange is a GGA's, which makes a magnetic insulator's gap far too narrow, or closes it. In our test rev-vdW-DF2 gave NiCl₂ 1.0 eV, where HSE06 gave 4.2."], "caution": "Some of these results are doubtful; see the notes after them.", "structure": {"cell": {"a": 3.866}, "sites": [["Co", "1a", 0, 0, 0], ["Pt", "3c", 0, 0.5, 0.5]], "relaxed_in": "rev-vdW-DF2", "starting_structure": "a measured one from the Crystallography Open Database", "before_relaxation": {"space_group": "Pm-3m", "cell": {"a": 3.831}, "sites": [["Co", "1a", 0, 0, 0], ["Pt", "3c", 0, 0.5, 0.5]]}}, "values": {"volume_Å3_per_atom": 14.44, "density_g_per_cm3": 18.52, "formation_energy_eV_per_atom": -0.049, "band_gap_eV": 0.0, "magnetic_order": "ferromagnetic", "net_spin_moment_μB_per_formula_unit": 2.87, "largest_atomic_spin_moment_μB": 1.97}, "measured": ["Measured at an unlisted temperature: a = 3.831 Å (Geisler and Martin, Journal of Applied Physics 23, 375, 1952; COD 1524398). The relaxed volume is 2.8% larger."], "notes_on_the_results": {"notes": ["Relaxed CoPt₃: space group Pm-3m, 4 atoms in the primitive cell, 14.44 Å³ per atom, 18.52 g/cm³", "Neighbours: Co has 12 Pt at 2.73 Å [cuboctahedron]. Pt has 4 Co at 2.73 Å and 8 Pt at 2.73 Å [cuboctahedron]. The shortest Co–Co distance is 3.87 Å.", "Formation energy: −0.049 eV per atom, from ferromagnetic hcp Co (space group P6_3/mmc) and fcc Pt (space group Fm-3m).", "Magnetism: ferromagnetic, with a net moment of 2.87 μB per formula unit (μ₀M = 0.578 T). The moments within atomic spheres, whose radii are about 0.4 of each atom's shortest bond and so grow with it, are Co 1.97, Pt 0.32 μB.", "This is the lowest state found from six collinear starts. On the structure relaxed from parallel spins, rougher runs with fewer k-points give the states these energies in meV per Co, by the share of Co–Co pairs that are opposed: 1/3 at 3.86 Å, −24; parallel, 0; all at 3.86 Å, +21; 2/3 at 3.86 Å, +52. With each relaxed and with the full k-points, the best other state lies 10.1 meV per Co higher. The list leaves out the state without moments, which lies at +391.", "The list's differences are far larger than the final runs', so its states probably have other fillings of the orbitals, and those differences aren't couplings of the spins.", "Band gap (rev-vdW-DF2): none, so it is a metal. The density of states at the Fermi level, averaged over about 0.1 eV, is 1.44 per eV per atom. Its spin polarisation is 39%, in favour of the minority spin."]}, "run_times": {"this_calculation": ["VASP, rev-vdW-DF2 single point, 11 runs: from 20 s (4 atoms, 5×5×5 k-mesh, spin-polarised, light settings) to 23 min (8 atoms, 1,024 k-points, spin-polarised) on 16 vCPUs, summing to 59 min.", "The learned potential PET-OMat, finite-difference Hessian to precondition DFT's relaxation, 3 runs: from 10 s (4 atoms) to 10 s (8 atoms) on 4 vCPUs (AMD EPYC), summing to 30 s.", "VASP, rev-vdW-DF2 relaxation, 4 runs (spin-polarised): from 1.9 min (4 atoms, 500 k-points, 3 steps) to 33 min (8 atoms, 192 k-points, 6 steps) on 16 vCPUs, summing to 65 min.", "VASP, rev-vdW-DF2 relaxation, unconverged (4 atoms, 2,048 k-points, spin-polarised, 26 steps): 17 min on 16 vCPUs (AMD EPYC).", "VASP, rev-vdW-DF2 single point with band energies (4 atoms, 2,048 k-points, bands at 85 k-points, spin-polarised): 1.9 min on 16 vCPUs (AMD EPYC).", "Together these used 38 vCPU-hours."]}}